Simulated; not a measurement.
{"formula": "Pd8In2Ga", "space_group": "Immm", "property": "electric field gradients and quadrupole couplings", "method": {"name": "r²SCAN", "program": "our DFT code", "known_error": "In our tests on 74 crystals, 83 quadrupole couplings of various elements lay typically 10% from the measured ones, and within 25% four times in five, though small ones can be far off."}, "notes": ["The gradients are for atoms at rest. Vzz is the tensor's principal value of largest size. A coupling is the size of eQVzz/h, for the isotope's tabulated quadrupole moment Q (Stone, IAEA, INDC(NDS)-0833, 2021). A site's number counts its element's sites in the structure's order.", "Spin–orbit coupling is left out, which can move the gradients at and beside In. In our tests it moved some heavy elements' by next to nothing, and Bi's in Bi₂Se₃ by over half."], "caution": "Some of these results are doubtful; see the notes after them.", "structure": {"cell": {"a": 4.515, "b": 5.925, "c": 13.305}, "sites": [["Pd", "4g", 0, 0.2548, 0], ["Pd", "4i", 0, 0, 0.1752], ["Pd", "8l", 0, 0.2402, 0.3579], ["In", "4j", 0.5, 0, 0.3171], ["Ga", "2b", 0, 0.5, 0.5]], "relaxed_in": "r²SCAN", "starting_structure": "a calculated one from the Alexandria database"}, "values": {"sites": {"Pd1": {"Vzz_1e21_V_per_m2": -0.79, "asymmetry": 0.52, "isotope": "105Pd", "quadrupole_coupling_size_MHz": 12.5, "highest_NQR_line_MHz": 3.59}, "Pd2": {"Vzz_1e21_V_per_m2": -1.65, "asymmetry": 0.44, "isotope": "105Pd", "quadrupole_coupling_size_MHz": 26.4, "highest_NQR_line_MHz": 7.63}, "Pd3": {"Vzz_1e21_V_per_m2": 3.07, "asymmetry": 0.35, "isotope": "105Pd", "quadrupole_coupling_size_MHz": 48.9, "highest_NQR_line_MHz": 14.4}, "In": {"Vzz_1e21_V_per_m2": -3.52, "asymmetry": 0.1, "isotope": "115In", "quadrupole_coupling_size_MHz": 65.7, "highest_NQR_line_MHz": 10.9}, "Ga": {"Vzz_1e21_V_per_m2": 5.76, "asymmetry": 0.38, "Vzz_axis": "along a", "isotope": "69Ga", "quadrupole_coupling_size_MHz": 23.8, "highest_NQR_line_MHz": 12.2}}}, "ground_state": {"method": "r²SCAN", "program": "our DFT code", "energy_above_hull_meV_per_atom": 72, "magnetic_order": "none"}, "notes_on_the_results": {"notes": ["By Löwdin's projections, Ga's p orbital along the axis of Vzz holds 0.68 electrons, and the two across it 0.72 each on average. These counts move charge from anions to cations, so they compare only between sites with like neighbours, and to about 0.03 electron. In our tests an imbalance of under 0.2 electron followed the gradient poorly.", "The gradient at Pd1, Pd2 and Pd3 is what is left of large parts that cancel. In our repeats of gradients over 0.3 × 10²¹ V/m² that passed our other checks, our DFT code's and VASP's sizes differed by over a quarter at 3 of 36 sites of Pd and 12 of 55 of Pt.", "At Pd1, Pd2, Pd3 and In, a coarser mesh of k-points may change the gradient by up to a quarter, or by 0.04 × 10²¹ V/m² where it is small."]}, "run_times": {"this_property": ["Our DFT code, r²SCAN single point with electric field gradients (11 atoms, 1,125 k-points): 16 s on 16 vCPUs (AMD EPYC).", "Our DFT code, r²SCAN single point with electric field gradients (11 atoms, 480 k-points): 22 s on 4 vCPUs (AMD EPYC).", "Our DFT code, r²SCAN single point (11 atoms, 480 k-points): 36 s on 4 vCPUs (AMD EPYC).", "Together these used 8.1 vCPU-minutes."]}}